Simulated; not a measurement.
{"formula": "CaSnGeO5", "space_group": "C2/c", "property": "Bader charges", "method": {"name": "r²SCAN, with Bader's analysis of the density", "program": "our DFT code", "known_error": "In our tests on over 100 crystals, our DFT code's and VASP's mean charges of an element differed by 0.01 e in the median, and by about 0.3 e at most, in perchlorates, where our DFT code's match a calculation with all the electrons."}, "notes": ["A Bader charge is not an oxidation state: in a salt it's usually smaller, and in an alloy it also counts how the atoms share the space.", "Our own script averages the atoms' charges, and gives any maximum of the density on a bond between two like atoms of a non-metal or metalloid to those atoms.", "The values leave out spin–orbit coupling.", "The remaining notes are on the crystal's structure and ground state.", "The gap in r²SCAN is typically 20 to 30% too narrow, by our tests."], "values": {"mean_charges_e": {"Ca": 1.65, "Sn": 2.63, "Ge": 2.45, "O": -1.35}, "mean_basin_volumes_Å3": {"Ca": 12.3, "Sn": 9.7, "Ge": 7.8, "O": 14.6}}, "structure": {"cell": {"a": 6.788, "b": 9.097, "c": 7.264, "beta": 113.49}, "sites": [["Ca", "4e", 0, 0.3324, 0.25], ["Sn", "4a", 0, 0, 0], ["Ge", "4e", 0, 0.6807, 0.25], ["O", "4e", 0, 0.085, 0.25], ["O", "8f", 0.1132, 0.2098, 0.6179], ["O", "8f", 0.1796, 0.4417, 0.9232]], "relaxed_in": "r²SCAN", "starting_structure": "a calculated one from the Alexandria database"}, "ground_state": {"method": "r²SCAN", "program": "our DFT code", "energy_above_hull_meV_per_atom": 0, "magnetic_order": "none"}, "run_times": {"this_property": ["Our DFT code, r²SCAN single point with Bader charges (16 atoms, 192 k-points): 11 s on 16 vCPUs (AMD EPYC)."]}}